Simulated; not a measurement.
{"formula": "AgPbAsS3", "space_group": "P2_1/c", "property": "self-trapping of a carrier as a small polaron", "of": {"carrier": "hole"}, "method": {"name": "r²SCAN supercell at one k-point, searched from several distortions in PBEsol, with the carrier's self-interaction avoided by taking its energy from an orbital of the distorted, neutral cell and its forces from a run with a twentieth of it", "program": "VASP 6.6.1, with our DFT code for the permittivities", "known_error": "In 34 cases in oxides and halides, of which only three were free holes, it agreed with measurement on whether a carrier traps itself."}, "notes": ["Only a few of the crystal's bonds and sites were distorted, so a trap elsewhere isn't ruled out.", "The values leave out spin–orbit coupling.", "The remaining notes are on the crystal's structure and ground state.", "r²SCAN puts Cu's and Ag's filled d levels too high, so such a compound's gap is typically 0.6 to 1.1 eV too narrow, and can close.", "With spin–orbit coupling a gap in r²SCAN is usually too narrow, so it needn't be nearer the real one than the gap without."], "caution": "The crystal's structure or ground state is in some doubt; see the notes after the results.", "structure": {"cell": {"a": 6.045, "b": 12.667, "c": 7.417, "beta": 90.12}, "sites": [["Ag", "4e", 0.1931, 0.2367, 0.3909], ["Pb", "4e", 0.2581, 0.5877, 0.3393], ["As", "4e", 0.2729, 0.5937, 0.8488], ["S", "4e", 0.0958, 0.1277, 0.6556], ["S", "4e", 0.2794, 0.0497, 0.1636], ["S", "4e", 0.381, 0.7159, 0.6434]], "relaxed_in": "r²SCAN", "starting_structure": "a measured one from the Crystallography Open Database"}, "values": {"trapping_energy_eV": 0.0}, "ground_state": {"method": "r²SCAN", "program": "our DFT code", "energy_above_hull_meV_per_atom": 0, "magnetic_order": "none"}, "notes_on_the_results": {"notes": ["The supercell has 48 atoms, and its images lie 9.6 Å apart. In that cell, at one mean-value k-point, away from Γ, VASP relaxed nine starting distortions with PBEsol, and then with r²SCAN the lowest that stayed localised and the likeliest that didn't. In r²SCAN, at that k-point, the undistorted cell's highest filled orbital is 58% on S and 38% on Ag, counting only what lies within spheres about the atoms.", "No self-trapped hole was found. PBEsol kept the hole on a row of Ag atoms, 6.00 to 7.44 Å apart, that runs right through the supercell and its images, but in r²SCAN it spread too far to count as localised. So the trapping energy is given as 0. A large polaron, wider than the cell, isn't ruled out.", "A starting distortion around a single atom was calculated for S, Ag, Pb and As.", "The remaining notes are on the crystal's structure and ground state.", "The ground state's band edges weren't searched for again with spin–orbit coupling, so its gap with that may be too wide."]}, "run_times": {"this_property": ["Our DFT code, r²SCAN single point (24 atoms, 18 k-points): 18 s on 4 vCPUs (Intel Xeon).", "Our DFT code, r²SCAN DFPT Γ-point phonons, permittivity and Born charges with their ground state (24 atoms, 36 k-points, further k-points of its own for the field's response): 3.0 min on 16 vCPUs (Intel Xeon).", "pydefect, finite-size charge corrections, 4 runs: 2 s each on 4 vCPUs (Intel Xeon), summing to 8 s."]}}